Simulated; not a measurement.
{"formula": "PrAuBi2", "space_group": "P4/nmm", "property": "optical response and colour of a metal", "method": {"name": "r²SCAN+rVV10", "program": "our DFT code", "known_error": "In our tests on 21 metals, its reflectance near 633 nm missed the measured one by 4 percentage points in the median, but by 19 to 28 in copper, TiN and AuAl₂, and in an earlier test by 38 in VN."}, "notes": ["The spectrum is that of independent particles, without local fields or spin–orbit coupling. The free electrons' damping isn't calculated, but taken as 0.1 eV. The transitions between bands are smeared by 0.1 eV, and their lifetimes, which would smooth peaks and dips, are left out.", "A reflectance is a flat surface's at normal incidence, and the colour is that of its mirror reflection in daylight. They and ε are means over polarisations. The film is free-standing and has that mean ε, and the sunlight is AM1.5G. The sphere is far smaller than the wavelength, and a value for a range is a mean over photon energy.", "The lowest plasmon is taken as the first energy at which ε₁ rises through zero with an ε₂ under 2, or under 5 if that zero is sharp. The strongest peak of energy loss can lie far higher. Over 8 eV ε₁ often grazes zero, so the plasmon can be many eV wide, and another zero could have counted. Its energy hasn't been tested against measurement.", "The remaining notes are on the crystal's structure and ground state.", "Pr is calculated as trivalent, with its 4f electrons held in the core, so their moment and levels are left out. Its PAW file is pslibrary's, regenerated with an added f projector that was set by agreement with VASP.", "The ground state's values with spin–orbit coupling are our DFT code's without it, plus the changes that VASP finds in r²SCAN, since our DFT code can't add it with our PAW files that hold 4f electrons in the core."], "values": {"unscreened_plasma_energy_of_free_electrons_eV": 4.85, "least_unscreened_plasma_energy_over_polarisations_eV": 3.19, "polarisation_of_plasmon_and_onset": "across c", "lowest_plasmon_eV": 12.23, "interband_onset_eV": null, "reflectance_percent": {"450 nm": 61, "550 nm": 63, "633 nm": 63, "650 nm": 63}, "permittivity_at_633_nm": {"ε1": -5.4, "ε2": 28}, "interband_ε2": {"0.5 eV": 55, "0.75 eV": 30, "1 eV": 23, "1.25 eV": 24, "1.5 eV": 32, "2 eV": 27, "3 eV": 14, "5 eV": 6.1}, "plasmonic_quality_−ε1/ε2_at_633_nm": 0.19, "colour_CIELAB": {"L*": 83, "a*": -1, "b*": 1, "C*": 2}, "sunlight_absorbed_by_an_opaque_piece_percent": 37, "daylight_through_a_10_nm_film_percent": 17, "width_of_hyperbolic_range_eV": 0.0, "absorption_of_a_small_sphere_in_water_um2_per_um3": {"400 to 700 nm": 13, "700 to 1350 nm": 4.1}, "mean_interband_ε2_from_800_to_2500_nm": 30}, "structure": {"origin_choice": 2, "cell": {"a": 4.633, "c": 10.088}, "sites": [["Pr", "2c", 0.25, 0.25, 0.238], ["Au", "2a", 0.75, 0.25, 0], ["Bi", "2b", 0.75, 0.25, 0.5], ["Bi", "2c", 0.25, 0.25, 0.8166]], "relaxed_in": "r²SCAN+rVV10", "starting_structure": "a calculated one from the Materials Project"}, "ground_state": {"method": "r²SCAN+rVV10", "program": "our DFT code", "energy_above_hull_meV_per_atom": 52, "magnetic_order_without_4f_moments": "none"}, "notes_on_the_results": {"notes": ["The free electrons' plasma energy is 4.85 eV (5.5 across c and 3.2 along c). The plasmon is given for light polarised across c, where the crystal conducts best. That polarisation's ε₁ first rises through zero at 1.37 eV, but with an ε₂ of 30 that is too damped to count as a plasmon. The lowest zero that is sharp, or has little loss, is the plasmon at 12.23 eV.", "Up to 8 eV, the mean ε₂ of the transitions between bands has a local peak of 32 at 1.6 eV. For light polarised across c, the ε₂ of the transitions between bands is already over 1 at 0.3 eV, the lowest energy that is looked at, so no onset is given. A clear window, in which it stays under 1 just above the plasmon, is looked for only where the plasmon lies under 5 eV.", "At 633 nm, by axis, ε is −11 + 28i across c and 5.2 + 28i along c. Depending on the polarisation, it reflects 67% across c and 56% along c, a contrast of 10 points by the unrounded values.", "The absorption of a small sphere of it in water has no strong, clear peak between 0.5 and 5 eV, but rises to 85 μm² per μm³ by 5 eV. The sphere's plasmon needs ε₁ near −3.5 and a small ε₂.", "From 1.43 eV to 2.45 eV, ε₁ is negative for one polarisation and positive for another, and that is the widest of several such stretches. But to count as hyperbolic it has to be larger in size than ε₂ in both, and no such range is 0.05 eV wide. Within that stretch it comes nearest at 1.84 eV, where ε is −8.4 + 32i across c and 8.3 + 31i along c.", "r²SCAN+rVV10 puts the filled d bands of Au too high, so any transitions from them begin too low, in a true metal by some tenths of an eV. The 4f electrons of Pr are held in the core, so every transition from or to them is missing."]}, "run_times": {"this_property": ["Our DFT code, r²SCAN+rVV10 single point with independent-particle optics (8 atoms, 294 k-points, 70 empty bands): 19 min on 4 vCPUs (AMD EPYC)."]}}